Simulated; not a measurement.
{"formula": "BaAu6Ga2Ge2", "space_group": "P-1", "property": "Mössbauer parameters", "of": {"nucleus": "197Au"}, "method": {"name": "r²SCAN", "program": "dft", "known_error": "Those of linear gold(I) were 11 to 38% too small, and those of square-planar gold(III) up to 1.9 mm/s off, most of all where the measured one is near zero."}, "notes": ["Spin–orbit coupling is left out, which can move the gradients at and beside Au. In our tests it moved some heavy elements' by next to nothing, and Bi's in Bi₂Se₃ by over half.", "The line was fitted to shifts from −1.47 to +2.45 mm/s, so one outside that range may be further off.", "The remaining notes are on the crystal's structure and ground state.", "The crystal's structure is within 0.1 Å of space group C2/m."], "structure": {"cell": {"a": 6.492, "b": 6.496, "c": 6.945, "alpha": 87.79, "beta": 87.43, "gamma": 62.68}, "sites": [["Ba", "1a", 0, 0, 0], ["Au", "2i", 0.0355, 0.478, 0.7853], ["Au", "2i", 0.483, 0.482, 0.6974], ["Au", "2i", 0.4823, 0.0341, 0.7836], ["Ga", "2i", 0.3676, 0.3661, 0.0387], ["Ge", "2i", 0.2952, 0.2998, 0.4543]], "relaxed_in": "r²SCAN", "starting_structure": "a calculated one from the Alexandria database"}, "values": {"sites": {"Au1": {"isomer_shift_mm_per_s": null, "quadrupole_splitting_mm_per_s": 2.69, "Vzz_1e21_V_per_m2": 25.3, "asymmetry": 0.16, "Vzz_axis": "along b"}, "Au2": {"isomer_shift_mm_per_s": null, "quadrupole_splitting_mm_per_s": 2.87, "Vzz_1e21_V_per_m2": 25.2, "asymmetry": 0.67, "Vzz_axis": "at 90° to its shortest bond (to Ga)"}, "Au3": {"isomer_shift_mm_per_s": null, "quadrupole_splitting_mm_per_s": 2.65, "Vzz_1e21_V_per_m2": 24.7, "asymmetry": 0.26, "Vzz_axis": "along a"}}}, "ground_state": {"method": "r²SCAN", "program": "dft", "energy_above_hull_meV_per_atom": 124, "magnetic_order": "none"}, "notes_on_the_results": {"notes": ["The parameters are for atoms at rest. Velocities are for the γ ray of 77.3 keV. The splitting has the sign of eQVzz, for the ground level's tabulated quadrupole moment Q of +547 mb (Stone, IAEA, INDC(NDS)-0833, 2021). A site's number counts its element's sites in the structure's order.", "At Au1 the isomer shift comes out as +3.46 mm/s.", "At Au2 the isomer shift comes out as +3.08 mm/s.", "At Au3 the isomer shift comes out as +3.45 mm/s.", "By Löwdin's projections in the DFT code, Au1's d orbitals hold 9.63 electrons, and dxy + dx²−y² − (dxz + dyz)/2 − dz² is −0.11, with z along the axis of Vzz; Au2's d orbitals hold 9.62 electrons, and dxy + dx²−y² − (dxz + dyz)/2 − dz² is −0.16, with z along the axis of Vzz; Au3's d orbitals hold 9.64 electrons, and dxy + dx²−y² − (dxz + dyz)/2 − dz² is −0.11, with z along the axis of Vzz. These counts move charge from anions to cations, so they compare only between sites with like neighbours, and to about 0.03 electron. A positive imbalance makes Vzz more positive, but uneven p orbitals, which aren't counted, often outweigh it.", "The isomer shift is against a source in Pt, from the density at the nucleus by a straight line that is fitted to the measured shifts of 12 sites. It misses those by nearly a fifth of their range, so the shift isn't given as a value."]}, "run_times": {"this_property": ["r²SCAN single point with electric field gradients (11 atoms, 800 k-points): 61 s on 16 vCPUs (Intel Xeon).", "r²SCAN single point with electric field gradients on a coarser k-mesh as a check (11 atoms, 384 k-points): 80 s on 16 vCPUs (Intel Xeon).", "r²SCAN single point (11 atoms, 384 k-points): 47 s on 16 vCPUs (Intel Xeon).", "Together these used 50 vCPU-minutes."]}}